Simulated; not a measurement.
{"formula": "Nb4Ni2N", "space_group": "Fd-3m", "property": "electric field gradients and quadrupole couplings", "method": {"name": "r²SCAN", "program": "our DFT code", "known_error": "In our tests on 74 crystals, 83 quadrupole couplings of various elements lay typically 10% from the measured ones, and within 25% four times in five, though small ones can be far off."}, "notes": ["The gradients are for atoms at rest. Vzz is the tensor's principal value of largest size. A coupling is the size of eQVzz/h, for the isotope's tabulated quadrupole moment Q (Stone, IAEA, INDC(NDS)-0833, 2021). A site's number counts its element's sites in the structure's order.", "The gradient at Ni is less sure than the known error says. In our repeats of gradients over 0.3 × 10²¹ V/m² that passed our other checks, our DFT code's and VASP's sizes differed by over a quarter at 17 of 48 sites of Ni and 12 of 44 of Ir, against 4% of all others."], "caution": "Some of these results are doubtful; see the notes after them.", "structure": {"origin_choice": 2, "cell": {"a": 11.586}, "sites": [["Nb", "16c", 0, 0, 0], ["Nb", "48f", 0.4423, 0.125, 0.125], ["Ni", "32e", 0.2042, 0.2042, 0.2042], ["N", "16d", 0.5, 0.5, 0.5]], "relaxed_in": "r²SCAN", "starting_structure": "a calculated one from the Materials Cloud three-dimensional crystals database, as copied in the data set Massive Atomic Diversity"}, "values": {"sites": {"Nb1": {"Vzz_1e21_V_per_m2": -2.15, "asymmetry": 0.0, "Vzz_axis": "along ⟨111⟩", "isotope": "93Nb", "quadrupole_coupling_size_MHz": 16.6, "highest_NQR_line_MHz": 2.77}, "Nb2": {"Vzz_1e21_V_per_m2": -3.47, "asymmetry": 0.16, "Vzz_axis": "along ⟨110⟩", "isotope": "93Nb", "quadrupole_coupling_size_MHz": 26.8, "highest_NQR_line_MHz": 4.46}, "Ni": {"Vzz_1e21_V_per_m2": -3.55, "asymmetry": 0.0, "isotope": "61Ni", "quadrupole_coupling_size_MHz": 13.9, "highest_NQR_line_MHz": 6.96}, "N": {"Vzz_1e21_V_per_m2": 0.28, "asymmetry": 0.0, "isotope": "14N", "quadrupole_coupling_size_MHz": 0.138, "highest_NQR_line_MHz": 0.104}}}, "ground_state": {"method": "r²SCAN", "program": "our DFT code", "energy_above_hull_meV_per_atom": 0, "magnetic_order": "none"}, "notes_on_the_results": {"notes": ["By Löwdin's projections, Nb1's d orbitals hold 4.47 electrons, and dxy + dx²−y² − (dxz + dyz)/2 − dz² is −0.13, with z along the axis of Vzz; Nb2's d orbitals hold 4.19 electrons, and dxy + dx²−y² − (dxz + dyz)/2 − dz² is +0.29, with z along the axis of Vzz. These counts move charge from anions to cations, so they compare only between sites with like neighbours, and to about 0.03 electron. A positive imbalance makes Vzz more positive, but uneven p orbitals, which aren't counted, often outweigh it.", "At Ni and N, a coarser mesh of k-points may change the gradient by up to a quarter, or by 0.04 × 10²¹ V/m² where it is small."]}, "run_times": {"this_property": ["Our DFT code, r²SCAN single point with electric field gradients (28 atoms, 7×7×7 k-mesh): 14 s on 16 vCPUs (AMD EPYC).", "Our DFT code, r²SCAN single point with electric field gradients (28 atoms, 5×5×5 k-mesh): 19 s on 4 vCPUs (AMD EPYC).", "Our DFT code, r²SCAN single point (28 atoms, 6×6×6 k-mesh): 49 s on 4 vCPUs (AMD EPYC).", "Together these used 8.3 vCPU-minutes."]}}